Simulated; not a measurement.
{"material": "amorphous Ta₈₂Zr₁₂Ti₆ oxide", "family": "optical oxide films and glasses", "design": {"base": "Ta", "second": "Ti", "second_percent": 6, "third": "Zr", "third_percent": 12, "fourth": null, "fourth_percent": 0}, "nominal_atomic_percent": {"O": 70.67, "Ta": 24.05, "Ti": 1.76, "Zr": 3.52}, "method": "One cell of this glass, which learned potentials quenched from the melt and DFT then relaxed. One cell's values scatter about the glass's. Springs kept the hot anions from pairing. So fast a quench leaves more disorder than a real glass has, and the composition may really crystallise or unmix. VASP then calculated the cells in r²SCAN+rVV10 at one k-point, without spin. A cell counts as relaxed if no force is over 0.15 eV/Å. A learned potential proposes how the ions follow a strain or a field, and directions in which it slides are pinned. That can leave one cell's modulus a fifth too high. The moduli are Voigt's averages, an upper bound. Neighbours are counted within 1.32 times the cation's usual distance to its three nearest anions, and their means are over the cations. The mean bond length averages each kind of bond's median. The formation energy is from the elements' crystals and molecules, whose runs had their own cutoff and k-meshes, with no correction. The electrons' responses are plain r²SCAN's. The spectrum is of independent electrons on a finer mesh, with the empty bands raised by HSE06's shift. Tauc's line is fitted where α is 30,000 to 200,000 per cm, and no gap is given where it ends well below the cells' lowest transitions. The index is at 633 nm, from ε∞ in a finite field, with that spectrum's dispersion.", "check_against_measurements": {"summary": "Against measurements on dense films and bulk glasses of oxides and oxynitrides, this method's mean error, and its root-mean-square error in a change, were: density 1% low and 5% (45 cases); Young's modulus 18% low and 21% (29 cases); index 1% high and 3% (34 cases); dielectric constant κ 3% low and 37% (76 cases); Tauc gap 13% low and 23% (31 cases, and 1 with no value). Over amorphous materials of all sorts, they were 1% high and 2% for 50 bond lengths, and 1% high and 13% for 53 coordination numbers. No formation energy or thermal conductivity was compared.", "properties": {"density": {"bar": "met", "least_change_taken_as_resolved": "12%"}, "Young's modulus": {"bar": "missed, with an error in a change of 21% (23% among films), against a bar of 11% and 64% for predicting no change", "least_change_taken_as_resolved": "26%"}, "refractive index": {"bar": "missed, with an error in a change of 4.1% among films, against a bar of 3.5% and 19% for predicting no change", "least_change_taken_as_resolved": "7%"}, "dielectric constant κ": {"bar": "missed, with an error in a change of 37% (45% among films), against a bar of 15% and 90% for predicting no change", "least_change_taken_as_resolved": "57%"}, "Tauc gap": {"bar": "missed, with an error in a change of 23%, against a bar of 9% and 39% for predicting no change", "least_change_taken_as_resolved": "26%"}, "mean bond length": {"bar": "missed, with an error in a change of 2.7% among films, against a bar of 2% and 22% for predicting no change", "least_change_taken_as_resolved": "4%"}, "mean coordination number": {"bar": "missed, with an error in a change of 13% (15% among films), against a bar of 10% and 69% for predicting no change", "least_change_taken_as_resolved": "17%"}}}, "atoms_in_the_cell": {"O": 70, "Ta": 24, "Ti": 2, "Zr": 3}, "density_g_per_cm3": 6.774, "youngs_modulus_gpa": 86.069, "mean_coordination": 5.517, "mean_bond_length_angstrom": 1.972, "formation_energy_ev_per_atom": -3.095, "static_dielectric_constant": 16.602, "refractive_index": 2.064, "tauc_gap_ev": 4.696, "bulk_modulus_gpa": 64.853, "shear_modulus_gpa": 33.652, "electronic_dielectric_constant": 4.09, "hse06_gap_between_levels_at_gamma_ev": 4.534, "failures": [], "structure_from_the_learned_potential": {"cubic_cell_side_angstrom": 11.301, "positions_angstrom": {"O": [[8.451, 2.401, 0.802], [0.245, 0.796, 2.745], [5.047, 6.326, 2.672], [8.565, 6.159, 10.965], [6.13, 0.566, 2.173], [1.275, 6.436, 7.575], [8.06, 3.818, 9.837], [8.463, 0.682, 3.059], [3.286, 2.494, 8.358], [3.909, 7.506, 10.56], [9.027, 5.099, 2.107], [10.264, 10.825, 9.131], [2.665, 8.12, 2.491], [3.446, 0.453, 2.039], [2.639, 10.905, 9.26], [1.083, 9.681, 1.076], [0.518, 10.635, 6.788], [10.579, 4.962, 8.789], [9.683, 11.209, 0.604], [1.876, 10.579, 4.379], [3.595, 8.418, 7.99], [7.645, 7.317, 5.353], [3.69, 4.987, 0.182], [10.173, 7.85, 8.927], [7.245, 10.181, 4.537], [6.192, 3.507, 1.562], [10.451, 1.484, 5.773], [9.932, 2.932, 3.58], [1.881, 3.198, 10.562], [7.755, 8.673, 7.338], [2.655, 2.204, 4.511], [8.106, 9.215, 10.108], [3.92, 1.462, 10.817], [2.912, 4.088, 2.245], [7.284, 5.039, 4.183], [4.561, 7.795, 5.439], [4.248, 9.986, 11.083], [7.499, 7.275, 2.088], [0.839, 1.497, 8.352], [0.979, 4.216, 4.137], [6.11, 6.983, 8.91], [1.109, 5.836, 10.667], [4.777, 4.012, 3.892], [2.938, 6.154, 4.392], [7.993, 3.685, 6.628], [7.676, 9.786, 1.394], [10.429, 8.008, 0.979], [3.092, 4.554, 6.289], [1.039, 0.928, 11.09], [1.879, 8.238, 5.844], [3.701, 5.734, 8.419], [10.316, 8.399, 6.117], [0.237, 3.616, 1.385], [1.368, 8.264, 9.691], [10.086, 10.484, 4.596], [0.8, 5.996, 2.005], [5.398, 4.19, 9.29], [9.605, 2.215, 8.204], [6.047, 5.622, 0.296], [9.046, 10.651, 6.986], [6.575, 0.495, 11.071], [8.384, 5.87, 7.743], [0.197, 8.444, 3.622], [6.979, 2.088, 4.638], [5.797, 5.406, 6.561], [10.155, 5.923, 4.171], [5.261, 2.891, 6.524], [5.338, 8.984, 2.98], [8.854, 8.415, 3.692], [4.782, 0.253, 4.608]], "Ta": [[8.708, 9.177, 5.556], [3.057, 9.01, 9.619], [7.939, 0.688, 1.074], [4.8, 4.66, 1.829], [4.903, 6.001, 10.057], [6.963, 6.791, 7.212], [2.876, 4.208, 4.398], [0.187, 11.269, 1.029], [1.738, 4.484, 0.527], [9.155, 9.386, 8.632], [0.583, 9.4, 5.377], [2.274, 1.437, 9.588], [8.453, 6.402, 3.634], [10.626, 0.692, 7.571], [4.788, 0.24, 0.536], [0.774, 7.9, 2.023], [0.341, 6.598, 9.091], [4.313, 3.908, 7.793], [10.101, 1.05, 3.992], [6.58, 3.758, 5.429], [10.826, 4.465, 2.953], [9.021, 3.994, 8.321], [3.112, 0.547, 3.867], [4.111, 7.643, 3.606]], "Ti": [[6.514, 0.51, 3.977], [7.167, 9.009, 2.865]], "Zr": [[8.592, 7.927, 0.357], [7.816, 4.441, 0.479], [3.13, 6.821, 6.612]]}}, "structure_relaxed_by_dft": {"cubic_cell_side_angstrom": 11.265, "positions_angstrom": {"O": [[8.474, 2.395, 0.799], [0.31, 0.772, 2.763], [5.088, 6.323, 2.719], [8.544, 6.122, 10.924], [6.131, 0.56, 2.146], [1.245, 6.463, 7.57], [7.987, 3.798, 9.777], [8.457, 0.651, 3.033], [3.296, 2.439, 8.29], [3.86, 7.486, 10.564], [9.025, 5.08, 2.089], [10.219, 10.8, 9.109], [2.685, 8.072, 2.517], [3.449, 0.447, 2.009], [2.621, 10.877, 9.236], [1.137, 9.616, 1.036], [0.513, 10.585, 6.784], [10.504, 4.975, 8.712], [9.693, 11.146, 0.593], [1.892, 10.506, 4.379], [3.557, 8.38, 7.975], [7.614, 7.308, 5.314], [3.672, 5.008, 0.229], [10.059, 7.836, 9.008], [7.234, 10.158, 4.524], [6.165, 3.459, 1.553], [10.466, 1.476, 5.74], [9.902, 2.911, 3.56], [1.903, 3.218, 10.505], [7.686, 8.676, 7.295], [2.652, 2.184, 4.482], [7.987, 9.249, 10.048], [3.927, 1.485, 10.763], [2.921, 4.075, 2.273], [7.25, 5.045, 4.142], [4.624, 7.742, 5.498], [4.27, 9.962, 11.018], [7.507, 7.266, 2.037], [0.818, 1.529, 8.331], [0.961, 4.212, 4.171], [6.046, 6.987, 8.886], [1.047, 5.813, 10.651], [4.789, 3.989, 3.918], [2.972, 6.122, 4.412], [7.95, 3.705, 6.555], [7.675, 9.757, 1.357], [10.39, 7.973, 0.995], [3.039, 4.502, 6.303], [1.074, 0.944, 11.078], [1.904, 8.186, 5.788], [3.667, 5.691, 8.428], [10.279, 8.368, 6.146], [0.274, 3.558, 1.407], [1.325, 8.252, 9.687], [10.067, 10.427, 4.586], [0.816, 5.95, 2.007], [5.363, 4.16, 9.3], [9.532, 2.221, 8.14], [6.027, 5.609, 0.32], [8.993, 10.649, 6.951], [6.587, 0.513, 11.011], [8.254, 5.885, 7.708], [0.199, 8.417, 3.599], [7.009, 2.089, 4.589], [5.72, 5.36, 6.548], [10.133, 5.908, 4.165], [5.256, 2.834, 6.494], [5.336, 8.979, 3.006], [8.837, 8.397, 3.669], [4.782, 0.252, 4.57]], "Ta": [[8.676, 9.16, 5.537], [3.026, 8.987, 9.602], [7.951, 0.669, 1.057], [4.81, 4.656, 1.856], [4.868, 5.986, 10.039], [6.844, 6.821, 7.15], [2.842, 4.169, 4.404], [0.232, 11.215, 1.034], [1.738, 4.479, 0.543], [9.077, 9.385, 8.597], [0.581, 9.354, 5.372], [2.27, 1.453, 9.558], [8.438, 6.395, 3.602], [10.581, 0.705, 7.551], [4.799, 0.257, 0.509], [0.799, 7.87, 2.005], [0.291, 6.597, 9.083], [4.321, 3.876, 7.763], [10.1, 1.036, 3.967], [6.513, 3.75, 5.363], [10.789, 4.45, 2.939], [8.946, 4.008, 8.251], [3.1, 0.522, 3.837], [4.127, 7.62, 3.656]], "Ti": [[6.505, 0.517, 3.953], [7.155, 8.98, 2.83]], "Zr": [[8.576, 7.923, 0.285], [7.794, 4.399, 0.455], [3.107, 6.77, 6.616]]}}, "run_times": ["melt and quench on the learned potential PET-MAD-S 1.6 (with VASP's single points, to correct its pressure), 6 runs (99 to 102 atoms): 5,845 to 11,204 s each on 4 vCPUs (AMD EPYC, Intel Xeon).", "r²SCAN+rVV10 relaxation in VASP, 6 runs (99 to 102 atoms): 646 to 1,831 s each on 16 vCPUs (AMD EPYC).", "r²SCAN response to a field in VASP, 4 runs (99 to 102 atoms): 1,673 to 3,902 s each on 16 vCPUs (AMD EPYC, Intel Xeon).", "r²SCAN+rVV10 force constants in VASP, 4 runs (99 to 102 atoms): 737 to 1,228 s each on 16 vCPUs (AMD EPYC, Intel Xeon).", "r²SCAN+rVV10 elastic constants in VASP, 6 runs (99 to 102 atoms): 1,266 to 1,520 s each on 16 vCPUs (AMD EPYC, Intel Xeon).", "HSE06 levels in VASP, 4 runs (99 to 102 atoms): 337 to 369 s each on 16 vCPUs (AMD EPYC, Intel Xeon).", "r²SCAN optical spectrum in VASP, 4 runs (99 to 102 atoms): 580 to 1,380 s each on 16 vCPUs (AMD EPYC, Intel Xeon).", "r²SCAN response to a field in VASP (again, by damped steps, as the Born charges had missed their sum rule) (102 atoms): 5,883 s on 16 vCPUs (AMD EPYC)."]}